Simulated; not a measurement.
{"formula": "La5ZnSe4", "space_group": "I4/m", "property": "optical response and colour of a metal", "method": {"name": "r²SCAN+rVV10", "program": "dft", "known_error": "In our tests on 21 metals, its reflectance near 633 nm missed the measured one by 4 percentage points in the median, but by 19 to 28 in copper, TiN and AuAl₂, and in an earlier test by 38 in VN."}, "notes": ["The spectrum is that of independent particles, without local fields or spin–orbit coupling. The free electrons' damping isn't calculated, but taken as 0.1 eV. The transitions between bands are smeared by 0.1 eV, and their lifetimes, which would smooth peaks and dips, are left out.", "A reflectance is a flat surface's at normal incidence, and the colour is that of its mirror reflection in daylight. They and ε are means over polarisations. The film is free-standing and has that mean ε, and the sunlight is AM1.5G. The sphere is far smaller than the wavelength, and a value for a range is a mean over photon energy. The dip is the lowest clear local minimum from 390 to 750 nm, and its place is only rough.", "r²SCAN+rVV10 misplaces the f levels of La, so the transitions from or to them are unreliable.", "The lowest plasmon is taken as the first energy at which ε₁ rises through zero with an ε₂ under 2, or under 5 if that zero is sharp. The strongest peak of energy loss can lie far higher. Over 8 eV ε₁ often grazes zero, so the plasmon can be many eV wide, and another zero could have counted. Its energy hasn't been tested against measurement."], "values": {"unscreened_plasma_energy_of_free_electrons_eV": 2.19, "least_unscreened_plasma_energy_over_polarisations_eV": 2.05, "polarisation_of_plasmon_and_onset": "none, as they are those of the mean ε", "lowest_plasmon_eV": 11.54, "interband_onset_eV": null, "reflectance_percent": {"450 nm": 17, "550 nm": 32, "633 nm": 43, "650 nm": 45}, "permittivity_at_633_nm": {"ε1": -2.1, "ε2": 5.9}, "dip_in_reflectance": {"wavelength_nm": 440, "reflectance_percent": 17}, "interband_ε2": {"0.5 eV": 45, "0.75 eV": 37, "1 eV": 30, "1.25 eV": 19, "1.5 eV": 11, "2 eV": 5.7, "3 eV": 3.7, "5 eV": 6.2}, "plasmonic_quality_−ε1/ε2_at_633_nm": 0.36, "colour_CIELAB": {"L*": 64, "a*": 5, "b*": 23, "C*": 23}, "sunlight_absorbed_by_an_opaque_piece_percent": 53, "daylight_through_a_10_nm_film_percent": 63, "width_of_hyperbolic_range_eV": 0.0, "absorption_of_a_small_sphere_in_water_um2_per_um3": {"400 to 700 nm": 27, "700 to 1350 nm": 11}, "mean_interband_ε2_from_800_to_2500_nm": 28}, "structure": {"cell": {"a": 9.671, "c": 6.101}, "sites": [["La", "2a", 0, 0, 0], ["La", "8h", 0.1997, 0.3992, 0], ["Zn", "2b", 0, 0, 0.5], ["Se", "8h", 0.0994, 0.6981, 0]], "relaxed_in": "r²SCAN+rVV10", "starting_structure": "a guess, made by putting other elements into a known structure and scaling its cell"}, "ground_state": {"method": "r²SCAN+rVV10", "program": "dft", "energy_above_hull_meV_per_atom": 12, "magnetic_order": "none"}, "notes_on_the_results": {"notes": ["The free electrons' plasma energy is 2.19 eV (2.3 across c and 2.0 along c). The mean ε₁ first rises through zero at 0.35 eV, but with an ε₂ of 59 that is too damped to count as a plasmon. The lowest zero that is sharp, or has little loss, is the plasmon at 11.54 eV.", "Up to 8 eV, the mean ε₂ of the transitions between bands has a local peak of 7.8 at 5.3 eV. It is already over 1 at 0.3 eV, the lowest energy that is looked at, so no onset is given. A clear window, in which it stays under 1 just above the plasmon, is looked for only where the plasmon lies under 5 eV.", "At 633 nm, by axis, ε is −1.1 + 5.4i across c and −4.1 + 7.1i along c. Depending on the polarisation, it reflects 38% across c and 52% along c, a contrast of 15 points by the unrounded values.", "Between 0.5 and 5 eV, a small sphere of it in water absorbs with its most prominent peak at 2.28 eV, where its cross-section for each volume is 37 μm² per μm³ and ε is −2.3 + 3.7i for the polarisation that absorbs most. The sphere's plasmon needs ε₁ near −3.5 and a small ε₂.", "From 0.3 eV, the lowest energy that is looked at, to 0.90 eV, ε₁ is negative for one polarisation and positive for another, and that is the widest of several such stretches. But to count as hyperbolic it has to be larger in size than ε₂ in both, and no such range is 0.05 eV wide. Within that stretch it comes nearest at 0.30 eV, where ε is −17 + 74i across c and 14 + 49i along c."]}, "run_times": {"this_property": ["r²SCAN+rVV10 single point with independent-particle optics (10 atoms, 256 k-points, 128-point k-mesh for the optics, 205 bands, k·p interpolation between the k-points): 42 s on 16 vCPUs (AMD EPYC)."]}}